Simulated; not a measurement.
{"formula": "TlCl2", "space_group": "I4_1/a", "property": "electric field gradients and quadrupole couplings", "method": {"name": "r²SCAN+rVV10", "program": "dft", "known_error": "In our tests on 74 crystals, 83 quadrupole couplings of various elements lay typically 10% from the measured ones, and within 25% four times in five, though small ones can be far off."}, "notes": ["The gradients are for atoms at rest. Vzz is the tensor's principal value of largest size. A coupling is the size of eQVzz/h, for the isotope's tabulated quadrupole moment Q (Stone, IAEA, INDC(NDS)-0833, 2021). A site's number counts its element's sites in the structure's order.", "Spin–orbit coupling is left out, which can move the gradients at and beside Tl. In our tests it moved some heavy elements' by next to nothing, and Bi's in Bi₂Se₃ by over half.", "We haven't compared a gradient at Tl1 and Tl2 with measurement, so the known error doesn't cover it.", "The remaining notes are on the crystal's structure and ground state.", "The gap of a halide in r²SCAN+rVV10 is typically 25 to 35% too narrow, by our tests."], "values": {"sites": {"Tl1": {"Vzz_1e21_V_per_m2": 5.71, "asymmetry": 0.0}, "Tl2": {"Vzz_1e21_V_per_m2": -0.122, "asymmetry": 0.0}, "Cl": {"Vzz_1e21_V_per_m2": 20.3, "asymmetry": 0.1, "Vzz_axis": "towards a neighbouring Tl", "isotope": "35Cl", "quadrupole_coupling_size_MHz": 40.1, "highest_NQR_line_MHz": 20.1}}}, "structure": {"origin_choice": 2, "cell": {"a": 6.975, "c": 15.058}, "sites": [["Tl", "4a", 0, 0.25, 0.125], ["Tl", "4b", 0, 0.25, 0.625], ["Cl", "16f", 0.1708, 0.0082, 0.2141]], "relaxed_in": "r²SCAN+rVV10", "starting_structure": "a calculated one from the Materials Project"}, "ground_state": {"method": "r²SCAN+rVV10", "program": "dft", "energy_above_hull_meV_per_atom": 12, "magnetic_order": "none"}, "notes_on_the_results": {"notes": ["Among the atoms of Cl, Vzz lies along 4 different directions.", "By Löwdin's projections, Cl's p orbital along the axis of Vzz holds 1.57 electrons, and the two across it 1.90 each on average. These counts move charge from anions to cations, so they compare only between sites with like neighbours, and to about 0.03 electron. In our tests such counts followed large changes of a gradient, but not always those of about 10%."]}, "run_times": {"this_property": ["r²SCAN+rVV10 single point with electric field gradients (12 atoms, 128 k-points): 17 s on 4 vCPUs (AMD EPYC).", "r²SCAN+rVV10 single point (12 atoms, 128 k-points): 47 s on 4 vCPUs (Intel Xeon).", "Together these used 4.3 vCPU-minutes."]}}